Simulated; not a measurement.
{"formula": "MgPd2Zn10", "space_group": "Fmmm", "property": "electric field gradients and quadrupole couplings", "method": {"name": "r²SCAN", "program": "our DFT code", "known_error": "In our tests on 74 crystals, 83 quadrupole couplings of various elements lay typically 10% from the measured ones, and within 25% four times in five, though small ones can be far off."}, "notes": ["The gradients are for atoms at rest. Vzz is the tensor's principal value of largest size. A coupling is the size of eQVzz/h, for the isotope's tabulated quadrupole moment Q (Stone, IAEA, INDC(NDS)-0833, 2021). A site's number counts its element's sites in the structure's order.", "The gradient at Pd is what is left of large parts that cancel. In our repeats of gradients over 0.3 × 10²¹ V/m² that passed our other checks, our DFT code's and VASP's sizes differed by over a quarter at 3 of 36 sites of Pd and 12 of 55 of Pt."], "caution": "Some of these results are doubtful; see the notes after them.", "structure": {"cell": {"a": 5.346, "b": 12.166, "c": 12.208}, "sites": [["Mg", "4a", 0, 0, 0], ["Pd", "8d", 0.25, 0, 0.25], ["Zn", "8e", 0.25, 0.25, 0], ["Zn", "16m", 0, 0.1098, 0.3918], ["Zn", "16m", 0, 0.1708, 0.1751]], "relaxed_in": "r²SCAN", "starting_structure": "a calculated one from the Alexandria database"}, "values": {"sites": {"Mg": {"Vzz_1e21_V_per_m2": -0.51, "asymmetry": 0.99, "isotope": "25Mg", "quadrupole_coupling_size_MHz": 2.47, "highest_NQR_line_MHz": 0.656}, "Pd": {"Vzz_1e21_V_per_m2": -8.44, "asymmetry": 0.02, "isotope": "105Pd", "quadrupole_coupling_size_MHz": 135, "highest_NQR_line_MHz": 40.4}, "Zn1": {"Vzz_1e21_V_per_m2": 2.69, "asymmetry": 0.44, "Vzz_axis": "at 90° to its shortest bond (to Zn)", "isotope": "67Zn", "quadrupole_coupling_size_MHz": 7.94, "highest_NQR_line_MHz": 2.3}, "Zn2": {"Vzz_1e21_V_per_m2": -5.37, "asymmetry": 0.26, "Vzz_axis": "at 34° to its shortest bond (to Zn)", "isotope": "67Zn", "quadrupole_coupling_size_MHz": 15.8, "highest_NQR_line_MHz": 4.69}, "Zn3": {"Vzz_1e21_V_per_m2": -4.2, "asymmetry": 0.04, "Vzz_axis": "at 32° to its shortest bond (to Pd)", "isotope": "67Zn", "quadrupole_coupling_size_MHz": 12.4, "highest_NQR_line_MHz": 3.71}}}, "ground_state": {"method": "r²SCAN", "program": "our DFT code", "energy_above_hull_meV_per_atom": 102, "magnetic_order": "none"}, "notes_on_the_results": {"notes": ["At Mg and Pd, a coarser mesh of k-points may change the gradient by up to a quarter, or by 0.04 × 10²¹ V/m² where it is small.", "Where the asymmetry is near 1, Vzz's sign and axis say little."]}, "run_times": {"this_property": ["Our DFT code, r²SCAN single point with electric field gradients, 2 runs (13 atoms): 8 s (500 k-points) and 43 s (1,215 k-points) on 16 vCPUs."]}}